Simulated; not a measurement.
{"material": "amorphous SiO₂/largely crystalline HfO₂ with an oxide layer of 75% Mg and 25% Zr", "family": "dipole layers between amorphous silica and largely crystalline hafnia", "design": {"dopant": "Zr", "codopant": "Mg", "share": 75}, "added_cations_1e14_per_cm2": {"Mg": 5.44, "Zr": 1.81}, "method": "Learned potentials made this structure. NEP89 quenched the two films, and PET-MAD relaxed them, and then, with every mass set to 25 u, melted the middle of the stack at 5000 K, held it at 3200 K for 4.5 ps, cooled it to 1400 K in 9 ps and then to 100 K, and relaxed it. r²SCAN at 500 eV (PAW, Γ point, dipole correction) then relaxed it for up to 12 steps, towards 0.12 eV/Å. Atoms tagged 0 stayed where the potentials put them, and those tagged 2 moved as one body. The undoped stacks' and crystalline oxides' values were calculated beforehand in the DFT code, with the same PAW files. A threshold shift is the vacuum step of a blank, which is the same stack with a layer of HfO₂, less this stack's.", "check_against_measurements": "This method missed its check: for six elements, differences between mean shifts were 0.32 V off, where 0.25 was allowed and predicting no change gives 0.44. That supports a large change's direction, and not its size. The other quantities are unchecked. No measured shift was compared for Zr.", "limits": "There is no silicon channel, gate metal or fixed charge, and the layer was put at the interface by hand. The potentials have no explicit long-range electrostatics. PET-MAD's energies favour large dipoles more than r²SCAN's do, so it probably exaggerates differences between layers. The slab's free faces can set its gap. The melt's height is fixed by an assumed volume for each oxide, which the added thickness mostly repeats.", "note": "This is one small glass. Its step scatters from glass to glass by 0.6 to 1.2 V, depending on the layer, so only the mean of many is a prediction. A state's shares are as the DFT code divides it among the atoms, and another division would give other shares.", "zero_of_the_shifts": "The blank only adds HfO₂ to HfO₂, which should shift nothing, yet its vacuum step lies 0.26 ± 0.05 V from that of the stack with no layer, for an unknown cause. So the zero of these shifts is unsure by about that much, and those from the blank were mostly more negative than the measured ones. This layer's mean shift is negative from the blank and positive from the stack with no layer, so the calculation doesn't show which way it moves a threshold.", "threshold_shift_of_all_cells_V": {"mean": -0.155, "standard_error": 0.074, "cells": 128, "mean_from_the_stack_with_no_layer": 0.11}, "r2SCAN": {"vacuum_step_hafnia_less_silica_eV": -1.053, "slab_gap_eV": 3.657, "highest_filled_state_shares": {"O": 0.94, "Si": 0.01, "Hf": 0.0, "Mg": 0.04, "Zr": 0.0}, "lowest_empty_state_shares": {"O": 0.28, "Si": 0.02, "Hf": 0.0, "Mg": 0.01, "Zr": 0.68}, "threshold_shift_V": 0.137, "largest_force_left_eV_per_angstrom": 0.057, "dopants": {"Mg": {"effective_coordination_number": 4.25, "oxygen_bond_angstrom": 2.021, "share_of_its_oxygens_on_Si": 0.76, "share_of_its_oxygens_on_Hf": 0.33}, "Zr": {"effective_coordination_number": 5.21, "oxygen_bond_angstrom": 2.102, "share_of_its_oxygens_on_Si": 0.75, "share_of_its_oxygens_on_Hf": 0.33}}, "Si_O_Si_bridges": 37, "oxygens_on_one_Si": 22, "O_O_bonds": 0}, "structure_from_the_learned_potentials": {"cell_angstrom": [10.5, 10.5, 29.0], "elements": "O O O O O O O O O O Si O O Si O Si O Si Si Si O O Si O Si Si O O O O O O O O O Si Si Si Si O O O O Si Si Si Si O O O O O O Si O Si Si Si O Si Si O O O Si O O O O O O O O O Hf O O Hf O O O O Hf Hf O Hf Hf O O O O O O O Hf Hf Hf O O O Hf O O O O Hf O O O O O Hf Hf O O O O Hf O O O Hf Hf O O Hf Hf O O O Hf O Hf O O Hf Hf O Hf O Hf O O O O O O Mg Mg O O O Mg Mg Mg Mg Zr O Zr O O O", "tags": "111111010110011001101100110001111110100000001100101011010100010101000000212212122222111121121111122112211112221212222211212122112222211111212211111111111111111111", "positions_angstrom": [[3.096, 2.942, 11.063], [1.9, 5.216, 11.782], [9.629, 9.978, 11.146], [1.304, 0.693, 10.427], [0.586, 2.955, 11.742], [7.526, 9.646, 12.629], [4.453, 9.65, 7.048], [2.057, 5.73, 15.636], [8.537, 1.467, 6.599], [7.973, 6.977, 10.942], [3.259, 4.58, 11.219], [7.376, 3.233, 5.286], [0.946, 4.693, 7.288], [0.518, 4.517, 12.249], [5.842, 10.443, 10.794], [6.876, 3.673, 9.209], [5.668, 2.308, 6.811], [5.251, 5.444, 16.22], [3.016, 1.509, 14.612], [7.638, 4.477, 6.327], [7.504, 4.677, 10.309], [6.97, 2.13, 9.683], [7.037, 1.801, 6.071], [3.736, 7.984, 9.107], [0.617, 6.056, 14.907], [10.485, 10.347, 9.843], [4.227, 7.091, 6.7], [0.634, 2.072, 6.879], [2.06, 8.692, 7.181], [8.482, 3.559, 14.298], [4.677, 4.412, 15.169], [3.579, 5.493, 9.91], [9.808, 5.189, 11.39], [9.11, 1.743, 16.394], [5.166, 7.071, 15.855], [10.15, 5.696, 7.312], [8.876, 0.0, 12.492], [1.544, 3.213, 7.617], [5.978, 0.838, 9.458], [6.539, 0.26, 5.694], [0.088, 8.867, 9.013], [5.784, 6.479, 8.676], [7.687, 3.846, 7.825], [4.573, 2.698, 7.937], [5.997, 7.885, 14.63], [4.571, 6.753, 9.738], [0.469, 8.68, 7.431], [9.09, 5.178, 6.186], [5.365, 7.083, 11.11], [5.279, 3.87, 8.852], [2.981, 1.973, 16.205], [10.352, 9.984, 6.656], [4.483, 1.305, 13.914], [7.735, 2.473, 13.371], [9.738, 0.863, 8.786], [1.616, 2.295, 10.665], [5.798, 6.813, 7.069], [8.822, 5.786, 10.281], [4.536, 1.378, 8.893], [9.944, 0.983, 7.186], [3.575, 8.362, 7.518], [9.668, 10.216, 13.91], [6.461, 5.6, 6.24], [0.322, 4.881, 13.8], [6.073, 9.755, 6.911], [2.629, 2.956, 13.931], [9.519, 5.755, 8.805], [6.605, 8.215, 6.759], [3.15, 3.108, 7.276], [6.627, 10.364, 8.326], [1.504, 2.949, 9.205], [10.481, 7.232, 6.914], [4.737, 1.279, 21.897], [0.841, 7.507, 18.564], [1.235, 8.0, 23.286], [1.232, 9.254, 21.703], [0.595, 7.528, 14.236], [6.483, 5.416, 22.186], [6.618, 6.631, 13.716], [1.237, 6.529, 21.898], [6.483, 4.041, 23.656], [8.231, 9.256, 21.703], [9.984, 5.417, 22.186], [4.736, 2.749, 23.288], [8.599, 7.443, 18.43], [1.476, 3.883, 19.574], [8.037, 3.532, 16.221], [4.761, 0.288, 18.144], [8.234, 6.532, 21.896], [3.254, 2.947, 19.098], [2.99, 10.432, 20.136], [1.237, 4.003, 21.706], [6.217, 8.183, 18.861], [6.527, 10.437, 20.104], [9.983, 6.028, 18.102], [1.444, 9.218, 19.493], [6.508, 1.288, 18.35], [2.986, 1.601, 23.714], [2.984, 4.042, 23.664], [1.368, 5.095, 18.006], [9.972, 0.888, 18.059], [9.98, 1.602, 23.713], [2.986, 6.852, 23.714], [6.526, 5.238, 20.046], [9.978, 5.968, 16.087], [8.027, 3.805, 19.676], [7.906, 10.268, 17.805], [6.484, 9.292, 23.662], [8.235, 1.284, 21.888], [4.734, 6.531, 21.895], [3.256, 8.088, 18.982], [9.982, 0.166, 22.187], [4.681, 4.35, 19.507], [6.483, 6.85, 23.713], [9.984, 6.852, 23.712], [4.74, 9.255, 21.701], [4.731, 4.004, 21.705], [2.984, 0.166, 22.186], [4.33, 5.414, 17.627], [3.017, 5.308, 20.134], [1.233, 1.279, 21.903], [4.718, 9.344, 19.536], [4.736, 8.0, 23.286], [7.191, 8.58, 15.573], [2.985, 9.293, 23.655], [8.234, 2.75, 23.282], [2.535, 6.807, 17.507], [8.425, 1.922, 19.128], [8.234, 4.008, 21.7], [6.489, 1.599, 23.711], [8.233, 8.001, 23.287], [9.983, 4.044, 23.657], [6.487, 0.164, 22.186], [6.104, 2.854, 19.522], [9.928, 10.009, 19.792], [0.998, 9.258, 15.143], [8.008, 9.058, 19.478], [0.526, 2.397, 18.785], [1.234, 2.752, 23.29], [6.507, 2.482, 16.787], [2.985, 5.414, 22.191], [9.979, 9.294, 23.658], [9.957, 5.018, 20.03], [8.779, 4.354, 17.901], [1.386, 0.047, 18.072], [2.238, 8.329, 16.347], [4.52, 4.788, 12.217], [2.972, 1.272, 18.03], [6.754, 8.631, 11.168], [10.043, 9.8, 16.425], [8.622, 1.623, 12.291], [5.155, 8.868, 13.762], [5.708, 0.071, 13.061], [4.64, 3.241, 13.521], [6.985, 7.319, 17.226], [2.772, 3.908, 15.625], [6.415, 5.549, 12.151], [6.825, 5.327, 16.575], [8.326, 10.386, 15.512], [2.071, 0.21, 14.395], [7.209, 1.223, 14.323], [6.551, 3.408, 12.712]]}, "structure_after_r2SCAN": {"cell_angstrom": [10.5, 10.5, 29.0], "elements": "O O O O O O O O O O Si O O Si O Si O Si Si Si O O Si O Si Si O O O O O O O O O Si Si Si Si O O O O Si Si Si Si O O O O O O Si O Si Si Si O Si Si O O O Si O O O O O O O O O Hf O O Hf O O O O Hf Hf O Hf Hf O O O O O O O Hf Hf Hf O O O Hf O O O O Hf O O O O O Hf Hf O O O O Hf O O O Hf Hf O O Hf Hf O O O Hf O Hf O O Hf Hf O Hf O Hf O O O O O O Mg Mg O O O Mg Mg Mg Mg Zr O Zr O O O", "tags": "111111010110011001101100110001111110100000001100101011010100010101000000212212122222111121121111122112211112221212222211212122112222211111212211111111111111111111", "positions_angstrom": [[3.119, 2.919, 11.026], [1.891, 5.182, 11.726], [9.646, 9.954, 11.119], [1.332, 0.669, 10.39], [0.595, 2.912, 11.72], [7.539, 9.608, 12.593], [4.453, 9.65, 7.048], [2.108, 5.723, 15.521], [8.537, 1.467, 6.599], [7.986, 6.971, 10.926], [3.263, 4.558, 11.186], [7.376, 3.233, 5.286], [0.946, 4.693, 7.288], [0.523, 4.473, 12.215], [5.842, 10.434, 10.784], [6.876, 3.673, 9.209], [5.668, 2.308, 6.811], [5.293, 5.402, 16.139], [3.019, 1.482, 14.513], [7.638, 4.477, 6.327], [7.508, 4.674, 10.302], [6.968, 2.13, 9.678], [7.037, 1.801, 6.071], [3.736, 7.984, 9.107], [0.66, 6.051, 14.817], [10.498, 10.341, 9.829], [4.227, 7.091, 6.7], [0.634, 2.072, 6.879], [2.06, 8.692, 7.181], [8.508, 3.531, 14.206], [4.706, 4.374, 15.093], [3.578, 5.484, 9.884], [9.799, 5.138, 11.374], [9.173, 1.712, 16.317], [5.184, 7.032, 15.798], [10.15, 5.696, 7.312], [8.879, -0.028, 12.449], [1.544, 3.213, 7.617], [5.978, 0.838, 9.458], [6.539, 0.26, 5.694], [0.088, 8.867, 9.013], [5.784, 6.479, 8.676], [7.687, 3.846, 7.825], [4.573, 2.698, 7.937], [6.02, 7.861, 14.583], [4.566, 6.748, 9.733], [0.469, 8.68, 7.431], [9.09, 5.178, 6.186], [5.368, 7.066, 11.101], [5.279, 3.87, 8.852], [2.987, 1.933, 16.106], [10.352, 9.984, 6.656], [4.491, 1.268, 13.834], [7.742, 2.439, 13.298], [9.738, 0.863, 8.786], [1.636, 2.267, 10.648], [5.798, 6.813, 7.069], [8.831, 5.778, 10.278], [4.536, 1.378, 8.893], [9.944, 0.983, 7.186], [3.575, 8.362, 7.518], [9.686, 10.199, 13.855], [6.461, 5.6, 6.24], [0.338, 4.841, 13.762], [6.073, 9.755, 6.911], [2.644, 2.937, 13.845], [9.519, 5.755, 8.805], [6.605, 8.215, 6.759], [3.15, 3.108, 7.276], [6.627, 10.364, 8.326], [1.504, 2.949, 9.205], [10.481, 7.232, 6.914], [4.825, 1.197, 21.806], [0.922, 7.465, 18.455], [1.323, 7.918, 23.196], [1.32, 9.172, 21.612], [0.617, 7.506, 14.116], [6.572, 5.333, 22.095], [6.652, 6.6, 13.689], [1.325, 6.446, 21.808], [6.571, 3.959, 23.565], [8.319, 9.174, 21.613], [10.072, 5.335, 22.095], [4.825, 2.666, 23.197], [8.684, 7.394, 18.352], [1.563, 3.838, 19.47], [8.082, 3.476, 16.136], [4.84, 0.243, 18.058], [8.322, 6.449, 21.805], [3.332, 2.898, 18.994], [3.074, 10.363, 20.05], [1.326, 3.92, 21.616], [6.302, 8.137, 18.769], [6.606, 10.375, 20.013], [10.062, 5.978, 18.018], [1.525, 9.171, 19.393], [6.58, 1.242, 18.282], [3.074, 1.519, 23.623], [3.072, 3.96, 23.574], [1.446, 5.047, 17.898], [10.05, 0.851, 17.974], [10.068, 1.52, 23.623], [3.074, 6.77, 23.623], [6.612, 5.179, 19.951], [10.041, 5.983, 16.014], [8.115, 3.756, 19.586], [7.982, 10.223, 17.718], [6.572, 9.21, 23.571], [8.323, 1.202, 21.797], [4.823, 6.448, 21.804], [3.34, 8.059, 18.844], [10.07, 0.084, 22.096], [4.76, 4.294, 19.419], [6.571, 6.768, 23.622], [10.072, 6.77, 23.621], [4.829, 9.173, 21.61], [4.82, 3.921, 21.614], [3.072, 0.084, 22.095], [4.388, 5.358, 17.546], [3.102, 5.248, 20.048], [1.322, 1.197, 21.812], [4.796, 9.292, 19.441], [4.824, 7.918, 23.195], [7.217, 8.548, 15.518], [3.073, 9.211, 23.564], [8.323, 2.668, 23.192], [2.6, 6.791, 17.384], [8.494, 1.868, 19.048], [8.323, 3.926, 21.61], [6.577, 1.517, 23.62], [8.322, 7.918, 23.196], [10.071, 3.962, 23.567], [6.575, 0.081, 22.095], [6.185, 2.801, 19.445], [10.01, 9.963, 19.705], [1.023, 9.234, 15.026], [8.093, 9.008, 19.39], [0.581, 2.379, 18.679], [1.323, 2.67, 23.2], [6.568, 2.418, 16.707], [3.074, 5.332, 22.1], [10.068, 9.211, 23.568], [10.044, 4.962, 19.936], [8.837, 4.317, 17.802], [1.465, 0.007, 17.991], [2.259, 8.318, 16.233], [4.524, 4.774, 12.177], [3.062, 1.22, 17.915], [6.757, 8.602, 11.144], [10.101, 9.774, 16.339], [8.618, 1.588, 12.217], [5.176, 8.827, 13.702], [5.712, 0.036, 13.0], [4.655, 3.206, 13.456], [7.066, 7.261, 17.153], [2.782, 3.878, 15.549], [6.417, 5.524, 12.129], [6.872, 5.278, 16.472], [8.364, 10.356, 15.464], [2.066, 0.201, 14.263], [7.237, 1.193, 14.266], [6.55, 3.365, 12.648]]}, "run_times": ["melt and quench of 2 cells with the learned potential PET-MAD, 64 runs (162 atoms): 2,016 to 4,498 s each on 4 vCPUs (AMD EPYC, Intel Xeon).", "r²SCAN relaxation, 128 runs (162 atoms): 100 to 1,011 s each on 16 vCPUs (AMD EPYC, Intel Xeon).", "HSE06 single point, 4 runs (162 atoms): 415 to 846 s each on 16 vCPUs (AMD EPYC, Intel Xeon)."]}